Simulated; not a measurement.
{"formula": "C12H30O24Sm2", "space_group": "P-1", "property": "effective masses", "method": {"name": "r²SCAN+rVV10 without spin–orbit coupling or phonons, as the bare bands' conductivity masses, averaged over each edge's carriers at 300 K", "program": "Our DFT code and BoltzTraP2 26.3.1"}, "notes": ["A carrier's mass is the harmonic mean over directions.", "The distance to the next band is the least at one k-point, among the states within 0.1 eV of the edge.", "A density-of-states mass gives the effective density of states at 300 K, and can lie under the conductivity mass where a band isn't parabolic.", "Real 4f levels, which are left out, can lie within the gap, and then take the place of a band edge.", "Values are capped at 50 mₑ. A heavier mass is only rough, and the interpolation's noise can make it far too light.", "Coordinates of k are in the reciprocal axes of the conventional cell.", "The remaining notes are on the crystal's structure and ground state.", "Sm is calculated as trivalent, with its 4f electrons held in the core, so their moment and levels are left out. Its PAW file is pslibrary's, regenerated with an added f projector that was set by agreement with VASP.", "Sm's empty 4f level may really lie below the conduction band, and narrow the gap.", "The gap in r²SCAN+rVV10 is usually too narrow, unless a real 4f level lies inside it."], "caution": "Some of these results are doubtful; see the notes after them.", "values": {"electron_mass_mₑ": 8.8, "electron_masses_by_direction_mₑ": {"along a": 3.0, "at 9° from [01−1]": "over 50", "at 7° from [011]": "over 50"}, "electron_mass_within_layers_mₑ": 5.9, "electron_density_of_states_mass_mₑ": 7.5, "effective_density_of_conduction_states_at_300_K_per_cm3": 5.1e+20, "conduction_bottom_at": "zone-boundary point k = (0.5, −0.5, 0)", "distance_to_the_next_conduction_band_eV": 0.72, "hole_mass_mₑ": 15, "hole_masses_by_direction_mₑ": {"at 10° from a": 6.0, "at 11° from b": 29, "normal to the ab plane": "over 50"}, "hole_mass_within_layers_mₑ": 11, "hole_density_of_states_mass_mₑ": 9.2, "effective_density_of_valence_states_at_300_K_per_cm3": 7e+20, "valence_top_at": "zone-boundary point k = (0, 0.5, 0.5)", "distance_to_the_next_valence_band_eV": 0.17}, "structure": {"cell": {"a": 6.025, "b": 10.432, "c": 10.996, "alpha": 70.43, "beta": 80, "gamma": 89.15}, "sites": [["Sm", "2i", 0.0071, 0.3723, 0.224], ["H", "2i", 0.029, 0.8981, 0.406], ["H", "2i", 0.076, 1.002, 0.2615], ["H", "2i", 0.1866, 0.6097, 0.4983], ["H", "2i", 0.1775, 0.463, 0.6044], ["H", "2i", 0.1843, 0.2235, 0.6505], ["H", "2i", 0.1654, 0.885, 0.032], ["H", "2i", 0.2239, 0.786, 0.319], ["H", "2i", 0.2816, 0.6601, 0.2752], ["H", "2i", 0.2946, 0.34, 0.4374], ["H", "2i", 0.3406, 0.4441, 0.9096], ["H", "2i", 0.3269, 0.0429, 0.4077], ["H", "2i", 0.4227, 0.2965, 0.632], ["H", "2i", 0.4372, 0.289, 0.3306], ["H", "2i", 0.4504, 0.5146, 0.7635], ["H", "2i", 0.4677, 0.0312, 0.0996], ["C", "2i", 0.1881, 0.6715, 0.0491], ["C", "2i", 0.2589, 0.8647, 0.588], ["C", "2i", 0.2813, 0.8149, 0.0035], ["C", "2i", 0.3463, 0.2244, 0.113], ["C", "2i", 0.3981, 0.9834, 0.4923], ["C", "2i", 0.4845, 0.8612, 0.9323], ["O", "2i", 0.0272, 0.9068, 0.3141], ["O", "2i", 0.0706, 0.8363, 0.5651], ["O", "2i", 0.0941, 0.6321, 0.9745], ["O", "2i", 0.1352, 0.5575, 0.5918], ["O", "2i", 0.1693, 0.1648, 0.1925], ["O", "2i", 0.1941, 0.5978, 0.166], ["O", "2i", 0.2762, 0.3074, 0.6018], ["O", "2i", 0.3071, 0.4765, 0.8207], ["O", "2i", 0.3107, 0.7029, 0.3388], ["O", "2i", 0.323, 0.3546, 0.3422], ["O", "2i", 0.3278, 0.7919, 0.6912], ["O", "2i", 0.3743, 0.3525, 0.0763]], "relaxed_in": "r²SCAN+rVV10", "starting_structure": "a measured one from the Crystallography Open Database"}, "ground_state": {"method": "r²SCAN+rVV10", "program": "our DFT code", "energy_above_hull_meV_per_atom": 88, "magnetic_order_without_4f_moments": "none"}, "notes_on_the_results": {"notes": ["Electrons, whose edge lies at the zone-boundary point k = (0.5, −0.5, 0): 2.99 mₑ along a, 180 at 9° from [01−1] and 310 at 7° from [011], with a harmonic mean of 8.75. Within the layers the mass runs from 2.99 mₑ along a to 190 at 8° from [01−1], with a harmonic mean of 5.89, or 5.65 with the heavier counted as 50. Their density-of-states mass, with all bands and valleys, is 7.49 mₑ. At the edge's own wavevector, the next band lies 0.81 eV higher. Among the states within 0.1 eV of the edge, that vertical distance falls to about 0.72 eV.", "Holes, whose edge lies at the zone-boundary point k = (0, 0.5, 0.5): 6.05 mₑ at 10° from a, 29.2 at 11° from b and 560 normal to the ab plane, with a harmonic mean of 14.9. Within the layers the mass runs from 6.15 mₑ at 5° from a to 80 at 3° from [01−1], with a harmonic mean of 11.4, or 11.0 with the heavier counted as 50. Their density-of-states mass, with all bands and valleys, is 9.22 mₑ. At the edge's own wavevector, the next band lies 0.25 eV lower. Among the states within 0.1 eV of the edge, that vertical distance falls to about 0.17 eV.", "The remaining notes are on the crystal's structure and ground state.", "Its volume ends 6% smaller than in the measured structure from which it began. The calculation leaves out thermal and zero-point expansion."], "on_the_method": {"known_error": "We have no test on bands as narrow as its electrons' and holes', whose masses depend strongly on the functional, and whose real carriers often hop as small polarons."}}, "run_times": {"this_property": ["Our DFT code, r²SCAN+rVV10 single point with band energies, 4 runs (68 atoms, 16 k-points): from 21 s (bands at 50 k-points) to 93 s (bands at 320 k-points) on 16 vCPUs (AMD EPYC), summing to 3.8 min.", "BoltzTraP2, band interpolation and Boltzmann transport (68 atoms, 6 bands, 156 irreducible k-points): 3 s on 4 vCPUs (AMD EPYC).", "Together these used 61 vCPU-minutes."]}}